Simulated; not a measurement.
{"formula": "Pt3Cu8", "space_group": "C2/m", "property": "plasma frequency and Fermi velocity", "method": {"name": "r²SCAN", "program": "The DFT code and BoltzTraP2 26.3.1", "known_error": "In our tests on 28 metals, its plasma frequencies missed the measured ones by 13% in the median and were mostly too high, most of all in the magnets Fe and FeSn, at 1.7 and 2.6 times the measured."}, "notes": ["BoltzTraP2 interpolated the bands from 3596 irreducible k-points. The sums over the Fermi surface are at 300 K, without spin–orbit coupling. The plasma frequency is Drude's, unscreened. All electrons are taken to have one mean free path λ, which isn't calculated. Correlations that make electrons heavier are left out."], "values": {"plasma_frequency_eV": 5.4, "rms_fermi_velocity_1e5_m_per_s": 6.73, "resistivity_times_mean_free_path_1e-16_ohm_m2": 12.2, "lowest_plasma_frequency_eV": 4.85, "highest_plasma_frequency_eV": 6.0, "resistivity_times_mean_free_path_along_best_axis_1e-16_ohm_m2": 10.3, "resistivity_times_mean_free_path_along_worst_axis_1e-16_ohm_m2": 13.4}, "structure": {"cell": {"a": 8.207, "b": 3.705, "c": 9.48, "beta": 105.57}, "sites": [["Pt", "2a", 0, 0, 0], ["Pt", "4i", 0.0931, 0, 0.641], ["Cu", "4i", 0.1813, 0, 0.2712], ["Cu", "4i", 0.2735, 0, 0.91], ["Cu", "4i", 0.3618, 0, 0.545], ["Cu", "4i", 0.4541, 0, 0.1808]], "relaxed_in": "r²SCAN", "starting_structure": "a calculated one from the Alexandria database"}, "ground_state": {"method": "r²SCAN", "program": "dft", "energy_above_hull_meV_per_atom": 16, "magnetic_order": "none"}, "notes_on_the_results": {"notes": ["The plasma frequency is 6.00 eV at 2° from a, 5.28 along b and 4.85 at 2° from the normal to the ab plane, with a root mean square of 5.40. On their own k-mesh, these sums have 0.31 states per eV and atom at the Fermi level.", "The resistivity times λ is 10.3 × 10⁻¹⁶ Ω m² at 8° from a, 13.3 at 8° from the normal to the ab plane and 13.4 along b, with a harmonic mean of 12.2."]}, "run_times": {"this_property": ["r²SCAN single point with band energies, 12 runs (11 atoms, 405 k-points): from 16 s (bands at 148 k-points) to 29 s (bands at 719 k-points) on 16 vCPUs (AMD EPYC), summing to 4.9 min.", "BoltzTraP2, band interpolation and Boltzmann transport, 3 runs (11 atoms, 5 bands): from 6 s (148 irreducible k-points) to 17 s (1,130 irreducible k-points) on 4 vCPUs (AMD EPYC), summing to 30 s.", "BoltzTraP2, band interpolation and Boltzmann transport (11 atoms, 5 bands, 3,596 irreducible k-points): 31 s on 32 vCPUs (AMD EPYC).", "Together these used 97 vCPU-minutes."]}}